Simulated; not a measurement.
{"formula": "Cs6SF4", "space_group": "Cmcm", "property": "orbital make-up of the electronic states", "method": {"name": "r²SCAN+rVV10, with Löwdin's projections of the states", "program": "our DFT code", "known_error": "In our tests on 61 crystals, our DFT code and VASP agreed within 0.05 eV on a centre and 1 point on a share nine times in ten, but another choice of orbitals often changes a share by 10 to 60% of itself, and typically moves a centre by 0.1 eV, or by 0.3 for an early metal's d and 0.7 for a metal's p."}, "notes": ["Our DFT code projects the states on free atoms' orbitals, made orthogonal by Löwdin's method, and our own script averages over energy, so counts and shares are approximate.", "A shell's centre is the mean energy of the middle 80% of its filled states, over all its element's atoms, and its marks are the means around their 10% and 90% points. Its count includes its share of the bonds, so a formally empty shell has one too.", "What a shell has below the lowest energy that is counted, as in the 2s bands of N, O and F, is left out, so its count can be short.", "Energies are from the valence-band top, and states are counted down to −12 eV, or −17 for Cs 5p. A shell may have gaps between its marks, so its centre is a mean and needn't be a level. Weight in a distant band can pull a mark far out, and the centre too.", "The shares of the highest filled and the lowest empty state are means over any states that are degenerate with them. Those within 0.3 eV can differ, since a flatter band nearby can outweigh that state.", "The empty d shell of Cs isn't projected on, so the other atoms' shares take in part of that weight.", "These states are calculated without spin–orbit coupling, which would split Cs 5p.", "The remaining notes are on the crystal's structure and ground state.", "The gap in r²SCAN+rVV10 is typically 20 to 30% too narrow, by our tests."], "caution": "Some of these results are doubtful; see the notes after them.", "values": {"filled_shells": {"Cs 5p": {"electrons_per_atom": 5.9, "centre_eV": -8.6, "lower_mark_eV": -9.2, "upper_mark_eV": -8.0}, "S 3p": {"electrons_per_atom": 5.4, "centre_eV": -0.38, "lower_mark_eV": -0.6, "upper_mark_eV": -0.1}, "F 2p": {"electrons_per_atom": 5.8, "centre_eV": -3.75, "lower_mark_eV": -4.3, "upper_mark_eV": -3.5}}, "shares_within_0.3_eV_of_the_valence_band_top_percent": {"S 3p": 91, "the rest": 8}, "shares_within_0.3_eV_of_the_conduction_band_bottom_percent": {"S 3p": 2, "the rest": 98}, "shares_of_the_highest_filled_state_percent": {"S 3p": 94, "the rest": 5}, "shares_of_the_lowest_empty_state_percent": {"S 3p": 1, "the rest": 99}}, "structure": {"cell": {"a": 4.458, "b": 13.67, "c": 21.598}, "sites": [["Cs", "4a", 0, 0, 0], ["Cs", "4c", 0, 0.1639, 0.25], ["Cs", "8f", 0, 0.2676, 0.5848], ["Cs", "8f", 0, 0.4582, 0.156], ["S", "4c", 0, 0.8421, 0.25], ["F", "8f", 0, 0.0991, 0.1206], ["F", "8f", 0, 0.363, 0.0371]], "relaxed_in": "r²SCAN+rVV10", "starting_structure": "a calculated one from the Alexandria database"}, "ground_state": {"method": "r²SCAN+rVV10", "program": "our DFT code", "energy_above_hull_meV_per_atom": 25, "magnetic_order": "none"}, "notes_on_the_results": {"notes": ["The highest energy at which Cs 5p holds most of the states is −7.93 eV, and the next band begins 3.80 eV above that.", "The rest of the states lies in shells that aren't named, such as most elements' outer s, or in no orbital, as between the atoms. At the conduction-band bottom it is so large that the named shells are a poor description. Most metals' empty p shells aren't projected on, so their neighbours' counts and shares take in part of that weight."]}, "run_times": {"this_property": ["Our DFT code, r²SCAN+rVV10 single point with density of states (22 atoms, 108 k-points, 507-point k-mesh for the density of states): 3.0 min on 16 vCPUs (Intel Xeon)."]}}